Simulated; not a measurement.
{"formula": "SrCa4O5", "space_group": "C2/m", "property": "Seebeck coefficient against doping and temperature", "of": {"carriers": "electrons"}, "method": {"name": "Boltzmann equation at a constant relaxation time, on HSE06's bands with spin–orbit coupling, as our own script fitted them to its levels and r²SCAN's", "program": "The DFT code and BoltzTraP2 26.3.1"}, "notes": ["BoltzTraP2 interpolated the bands from 497 k-points that symmetry leaves distinct, and misses further points near the edges by about 3 meV.", "Each mass is that of one parabolic band with as many electrons and the same conductivity or Seebeck coefficient.", "The values without an axis are for grains of all orientations side by side. In so low a symmetry the axes are the conductivity's principal ones, which are found anew at each doping and temperature.", "While one sign of carrier conducts, the coefficient depends on how the relaxation time changes with energy, and not on its length. The second set of values has scattering in proportion to the density of states, which in doped crystals missed measurements by more, nearly always falling short, and sometimes had the wrong sign.", "The highest power factor is sought among the dopings of 10¹⁷ to 10²¹ per cm³ that give the coefficient the carriers' own sign, and leave the Fermi level within 0.5 eV of the gap.", "Doping only moves the Fermi level in the static crystal's bands, which is crude at 10²¹ per cm³. Phonon drag and polarons are left out, and whether the crystal can be so doped or so heated isn't calculated.", "The remaining notes are on the crystal's structure and ground state.", "The gap in r²SCAN is typically 20 to 30% too narrow, by our tests."], "caution": "Some of these results are doubtful; see the notes after them.", "structure": {"cell": {"a": 11.429, "b": 3.44, "c": 8.452, "beta": 119.49}, "sites": [["Sr", "2a", 0, 0, 0], ["Ca", "4i", 0.1979, 0, 0.7962], ["Ca", "4i", 0.399, 0, 0.5952], ["O", "2c", 0, 0, 0.5], ["O", "4i", 0.2039, 0, 0.3082], ["O", "4i", 0.3951, 0, 0.1074]], "relaxed_in": "r²SCAN", "starting_structure": "a calculated one from the Alexandria database"}, "values": {"net_doping_per_cm3": [1e+18, 1e+19, 1e+20, 1e+21], "seebeck_coefficient_microvolt_per_K": {"300 K": [-524, -327, -146, -40], "600 K": [-614, -416, -225, -76], "900 K": [-667, -469, -274, -105]}, "seebeck_coefficient_with_scattering_by_density_of_states_microvolt_per_K": {"300 K": [-470, -277, -110, -27], "600 K": [-566, -369, -182, -53], "900 K": [-620, -422, -230, -75]}, "seebeck_coefficient_by_axis_microvolt_per_K": {"best conducting": {"300 K": [-522, -326, -146, -39], "600 K": [-614, -416, -224, -75], "900 K": [-667, -469, -274, -107]}, "second": {"300 K": [-522, -326, -146, -40], "600 K": [-613, -416, -224, -76], "900 K": [-666, -468, -274, -105]}, "third": {"300 K": [-527, -330, -147, -41], "600 K": [-615, -418, -226, -76], "900 K": [-668, -470, -275, -102]}}, "conductivity_over_relaxation_time_1e18_per_ohm_m_s": {"300 K": [0.051, 0.51, 5.1, 49], "600 K": [0.051, 0.51, 5.1, 49], "900 K": [0.05, 0.5, 5.0, 49]}, "conductivity_over_relaxation_time_by_axis_1e18_per_ohm_m_s": {"best conducting": {"300 K": [0.054, 0.54, 5.3, 51], "600 K": [0.053, 0.53, 5.2, 51], "900 K": [0.052, 0.52, 5.2, 51]}, "second": {"300 K": [0.052, 0.52, 5.1, 49], "600 K": [0.051, 0.51, 5.0, 49], "900 K": [0.05, 0.5, 5.0, 49]}, "third": {"300 K": [0.049, 0.49, 4.9, 48], "600 K": [0.049, 0.49, 4.9, 48], "900 K": [0.049, 0.49, 4.9, 48]}}, "fermi_level_above_the_conduction_band_bottom_eV": {"300 K": [-0.09, -0.03, 0.05, 0.28], "600 K": [-0.24, -0.12, 0.02, 0.27], "900 K": [-0.4, -0.22, -0.03, 0.26]}, "conductivity_mass_in_electron_masses": {"300 K": [0.55, 0.55, 0.55, 0.57], "600 K": [0.56, 0.56, 0.56, 0.57], "900 K": [0.56, 0.56, 0.56, 0.58]}, "seebeck_mass_in_electron_masses": {"300 K": [1.3, 1.3, 1.3, 1.3], "600 K": [1.3, 1.3, 1.3, 1.3], "900 K": [1.3, 1.3, 1.3, 1.3]}, "highest_power_factor_over_relaxation_time_1e10_W_per_m_K2_s": {"300 K": 11, "600 K": 31, "900 K": 56}, "doping_at_that_power_factor_per_cm3": {"300 K": 1e+20, "600 K": 4e+20, "900 K": 6e+20}, "seebeck_coefficient_at_that_power_factor_microvolt_per_K": {"300 K": -131, "600 K": -128, "900 K": -137}, "gap_of_these_bands_eV": 5.14}, "ground_state": {"method": "r²SCAN", "program": "dft", "energy_above_hull_meV_per_atom": 20, "magnetic_order": "none"}, "notes_on_the_results": {"notes": ["The bands are r²SCAN's, corrected by a fit to HSE06's own levels at 58 k-points. Near the edges the fit misses a point that is left out of it by about 3 meV, on average.", "The bands have a gap of 5.14 eV, against a gap of 4.07 eV in r²SCAN with spin–orbit coupling.", "Within 0.3 eV of their bottom, the conduction bands have minima at the zone-boundary point k = (1, 0, 0) (one valley) and at the zone-boundary point k = (0.5, 0.5, 0) (2 valleys, 0.01 eV higher). Here k is in the reciprocal axes of the conventional cell. Valleys with a barrier of under 15 meV between them count as one."], "on_the_method": {"known_error": "In our only tests with gaps over 1 eV in r²SCAN, on three oxides and TiCoSb, whose gaps reach 2.2 eV, it fell short of all 14 measured coefficients, typically by a third."}}, "run_times": {"this_property": ["r²SCAN+SOC single point with band energies, 6 runs (10 atoms, 81 k-points): from 9 s (bands at 12 k-points) to 23 s (bands at 98 k-points) on 16 vCPUs (AMD EPYC), summing to 1.9 min.", "Gaussian-process model of a hybrid's correction to the bands, 3 runs: 3 to 5 s each on 4 vCPUs (AMD EPYC), summing to 12 s.", "HSE06+SOC single point with band energies, 2 runs (10 atoms, 30 k-points, light settings): 59 s (bands at 20 k-points) and 1.7 min (bands at 26 k-points) on 16 vCPUs (AMD EPYC).", "BoltzTraP2, band interpolation and Boltzmann transport (10 atoms, 13 bands, 497 irreducible k-points): 7 s on 4 vCPUs (AMD EPYC).", "BoltzTraP2, band interpolation and search for valleys (10 atoms, 13 bands, 497 irreducible k-points): 5 s on 4 vCPUs (AMD EPYC).", "Together these used 75 vCPU-minutes."]}}